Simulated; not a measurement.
{"film": "amorphous In–Ga–Zn oxide (In:Ga:Zn = 3:1:2)", "defect": "one added H", "method": "Plane-wave PAW DFT in VASP 6.6.1, with the potentials In_d, Ga_d_GW, Zn, O and H, at 450 eV, in a periodic amorphous cell of about 72 metal atoms, made self-consistent at the one k-point (¼, ¼, ¼). Each run begins with a rough one in PBEsol, which in a charged cell gives a BRMIX warning, as it starts from neutral atoms. Every run is a single point at a structure that r²SCAN relaxed in our DFT code, in a cell that a learned potential had quenched. A defect's structure is a minimum from a search about one site. It needn't be the lowest there, nor its charge the stable one. The cell has one defect for about 100 O, and a uniform background cancels any charge. Its O are matched to the perfect film's by the least movement, which also names any vacant site, and a distance from the defect is from the nearest of that site and its H. r²SCAN and LAK are meta-GGAs, and HSE06 is a screened hybrid. A shift is a core electron's binding energy, as XPS sees it, less its element's mean in the perfect cell. An initial-state shift has no hole, and is that of the depth of r²SCAN's 1s level, for the metals too. A shift with the hole comes from the cost in total energy of taking an electron from one atom's O 1s, In 3d, Ga 2p or Zn 2p shell and out of the cell, while the valence electrons relax, without spin, and the atoms and the other core electrons are held. That cost less the 1s level's depth is set against its mean over eight O, or two atoms of that metal, drawn at random from the perfect cell, and the difference is added to the initial-state shift. A defect's cell is aligned with the perfect one on the levels of the half of the atoms that lie furthest from the defect. The atoms described are any hydroxyl's O, the nearest metal to any H on metal and, where electrons are trapped, the nearby metal or pair of metals whose spheres gain most s electrons in r²SCAN. Beside an H, those must also match the metals that hold the electrons in our DFT code. If that leaves no O or no metal, the most changed one is added, which is that within 4 Å whose 1s level the defect moves most, up or down. In, Ga and Zn count as bonded to O within 2.65, 2.35 and 2.5 Å, and to H within 2.45, 2.2 and 2.25, and H to O within 1.3.", "film's_making": "The film is modelled by 7 cubic, periodic and stoichiometric cells of 168 atoms, with no surface and no hydrogen of their own. A learned potential cooled each from a melt, at 10 K/ps from 1,900 to 700 K, at no pressure. 1 more of this film's cells was dropped for beginning to crystallise. r²SCAN relaxed the cells to zero pressure, though a cube keeps a shear stress of about 1 GPa, and aged them: it put a vacancy (neutral, and +2) or a proton at each O, or a hydride beside each metal atom, relaxed, undid that and relaxed again, and kept any form that was over 0.04 eV lower with no O–O or metal–metal bond. A wider search can still find lower ones. A sputtered or ALD film isn't made so, and its structure may differ.", "known_errors": "An initial-state shift can have the wrong sign beside a defect: in our first 450 or so defects, r²SCAN's hole added 0.4 to 1.0 eV at a hydroxyl, and took 0.3 to 1.0 eV from a metal with trapped electrons, 0.2 ± 0.1 from a hydride's metal and 0.1 ± 0.2 from an O beside a vacancy. Beside a charged defect that was alone, with no free carriers, the shifts would be roughly 0.2 eV higher for each positive charge and lower for each negative one, which can be 100% of them, and that isn't added. The few drawn atoms leave the zero of the shifts with a hole unsure by about 0.04 eV, or 8% of a shift of 0.5 eV. In five defects' cells, a cutoff of 600 eV or four k-points moved r²SCAN's shifts by at most 0.01 eV, or 2% of their mean size. Between gases, such shifts were within about 5% of those of PySCF with all electrons, though each metal had only two or three gases. No larger cell was tried, and no second code has repeated a film.", "lab_check": "Against hydroxyls' measured O 1s shifts in eight crystalline hydroxides and oxyhydroxides, r²SCAN's were 14% (0.16 eV) off on average, mostly too small, which passes our bar of 25%. LAK's and HSE06's were 12% off. In amorphous InGaZnO₄, ZnGa₂O₄ and ZnAl₂O₄, seven separations of O 1s from a metal's line, less the same in that metal's own oxide, were 92% (0.23 eV) off in r²SCAN, which misses that bar, though the sources themselves scatter by 0.1 to 0.3 eV. The shifts of metal–metal bonds in GaSe and InSe had the right sign and were 33% too small, but are too few for a test. No shift at a vacancy or a hydride was checked.", "series": "XPS shifts: added H atoms in amorphous In–Ga–Zn oxide (In:Ga:Zn = 3:1:2)", "cell": {"name": "cell 5, site 86", "atoms_with_no_defect": "In36 Ga12 Zn24 O96", "side_Å": 13.01, "film's_density_g/cm³": 6.19}, "charge": "+1", "hydrogen_is": "a hydroxyl", "atoms_within_4_Å_of_the_defect_or_described_below,_by_their_numbers_in_this_cell,_xyz_in_Å": "H 168: 0.00 0.00 0.00; O 123: 0.75 0.41 -0.44; O 73: -1.56 -1.85 -0.68; Ga 46: -2.52 -0.28 -0.96; O 147: 1.39 0.56 2.31; In 29: 1.79 1.99 0.70; In 32: 2.30 -1.26 -1.08; In 2: 0.38 1.42 -2.43; Zn 59: 0.95 -1.58 2.18; O 154: -1.63 0.56 -2.30; O 153: -2.85 0.42 0.67; O 90: 2.25 -1.97 0.90; O 86: 2.15 0.18 -2.67; O 158: -0.70 -2.73 2.08; In 3: -2.24 1.97 1.85; Ga 47: -2.11 -2.68 0.86; O 106: 1.10 -2.66 -2.05; O 152: 2.17 2.63 -1.44; O 148: -0.81 3.10 -1.92; Ga 43: -0.04 0.62 3.72; O 124: 0.59 3.63 0.86; O 109: -0.61 2.26 2.98; O 120: 3.83 0.10 -0.36; O 104: -1.73 -0.18 3.56; In 19: -0.94 -3.07 -2.35", "about_this_form": ["The film doesn't go back once this defect is undone, so its changes include a lasting rearrangement."], "atoms": [{"line": "O 1s of atom 123", "is": "a hydroxyl's O", "neighbours_(and_how_many_O_each_metal_has)": "In at 2.21 Å (5 O), In at 2.26 Å (6 O), In at 2.37 Å (6 O); H at 0.966 Å", "from_the_defect_Å": 0.97, "in_the_perfect_film": "Ga at 1.93 Å (4 O), In at 2.23 Å (5 O), In at 2.24 Å (6 O), In at 2.31 Å (5 O)", "moved_from_there_Å": 0.34, "initial-state_shift_in_r²SCAN_eV": 1.29, "of_which_the_change_from_the_perfect_film_eV": 0.68, "shift_with_the_hole_eV": {"r²SCAN": 1.99, "LAK": 2.15, "HSE06": 2.05}}, {"line": "In 3d of atom 32", "is": "the most changed metal within 4 Å", "neighbours": "O at 2.09, 2.10, 2.16, 2.17, 2.37 and 2.41 Å; nearest metal Ga at 3.14 Å", "from_the_defect_Å": 2.84, "in_the_perfect_film": "O at 2.07, 2.09, 2.16, 2.22 and 2.23 Å; nearest metal Ga at 3.32 Å", "moved_from_there_Å": 0.39, "initial-state_shift_in_r²SCAN_eV": 0.19, "of_which_the_change_from_the_perfect_film_eV": -0.22, "shift_with_the_hole_eV": {"r²SCAN": 0.24, "LAK": 0.26, "HSE06": 0.24}}], "other_atoms_within_4_Å": {"columns": "the atom (and its neighbours), its distance from the defect in Å, its initial-state shift in r²SCAN, and the change in that from the perfect film, in eV", "rows": ["O 73 (InGa2) 2.52 0.56 -0.02", "Ga 46 (4 O) 2.72 0.04 -0.22", "O 147 (In2GaZn) 2.75 0.58 0.34", "In 29 (5 O) 2.77 0.45 0.20", "In 2 (6 O) 2.84 0.28 -0.05", "Zn 59 (4 O) 2.86 0.74 0.10", "O 154 (In2GaZn) 2.88 -0.08 -0.14", "O 153 (InGaZn) 2.95 0.28 -0.15", "O 90 (InZn2) 3.13 0.06 0.02", "O 86 (In4) 3.44 0.34 -0.07", "O 158 (InGaZn2) 3.50 0.63 -0.13", "In 3 (4 O) 3.50 -0.28 -0.06", "Ga 47 (4 O) 3.51 0.50 -0.01", "O 106 (In2Ga) 3.53 -0.06 -0.14", "O 152 (In4) 3.70 0.49 -0.08", "O 148 (InGaZn2) 3.74 -0.27 -0.11", "Ga 43 (5 O) 3.77 -0.08 0.01", "O 124 (InGaZn) 3.78 -0.37 0.06", "O 109 (In2Ga) 3.79 -0.39 -0.06", "O 120 (In2Ga) 3.85 0.35 -0.11", "O 104 (InGaZn) 3.96 -0.35 -0.17", "In 19 (5 O) 3.98 -0.20 0.08"]}, "initial-state_shifts_in_r²SCAN_of_the_cell's_95_O_other_than_a_hydroxyl's": {"mean_change_from_the_perfect_film_of_the_14_within_4_Å_eV": -0.05, "greatest_eV": {"here": 0.75, "at_the_same_sites_in_the_perfect_film": 0.76}, "number_over_+0.8_eV": {"here": 0, "at_the_same_sites_in_the_perfect_film": 0}}, "rough_addition_to_the_shifts_beside_the_defect_if_it_were_alone,_with_no_background_or_free_carriers,_as_a_point_charge_in_the_film's_calculated_static_permittivity_eV": 0.19, "mean_seconds_for_one_hole_on_16_vCPUs,_with_the_last_two_starting_from_r²SCAN's_orbitals": {"the start in PBEsol": 236, "r²SCAN": 436, "LAK": 512, "HSE06": 2816}, "run_times": ["r²SCAN ground state, with core levels and field gradients, in VASP, 2 runs (168 to 169 atoms): 627 to 633 s each on 16 vCPUs (AMD EPYC).", "single points with a core hole in r²SCAN, then LAK, then HSE06, in VASP, 2 runs (169 atoms): 3,561 to 4,441 s each on 16 vCPUs (AMD EPYC, Intel Xeon).", "LAK ground state, with core levels and field gradients, in VASP (169 atoms): 563 s on 16 vCPUs (AMD EPYC).", "HSE06 ground state, with core levels and field gradients, in VASP (169 atoms): 3,747 s on 16 vCPUs (AMD EPYC)."]}